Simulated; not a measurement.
{"material": "amorphous SiO₂/largely crystalline HfO₂ with an oxide layer of Sn, at 10.9×10¹⁴ cations/cm²", "family": "thinner and thicker dipole layers between amorphous silica and largely crystalline hafnia", "design": {"dopant": "Sn", "codopant": null, "share": 50, "cations": 12}, "added_cations_1e14_per_cm2": {"Sn": 10.88}, "method": "Learned potentials made this structure. NEP89 quenched the two films, and PET-MAD relaxed them, and then, with every mass set to 25 u, melted the middle of the stack at 5000 K, held it at 3200 K for 4.5 ps, cooled it to 1400 K in 9 ps and then to 100 K, and relaxed it. r²SCAN at 500 eV (PAW, Γ point, dipole correction) then relaxed it for up to 12 steps, towards 0.12 eV/Å. Atoms tagged 0 stayed where the potentials put them, and those tagged 2 moved as one body. The undoped stacks' and crystalline oxides' values were calculated beforehand in the DFT code, with the same PAW files. A threshold shift is the vacuum step of a blank, which is the same stack with a layer of HfO₂, less this stack's. The blank's layer has as many cations as this one. What HSE06 adds to the blank is taken from a blank with eight. No cell was tested for whether bonds still join the silica to the hafnia.", "check_against_measurements": "At this dose the method failed its check. With La, Al and Y, mean shifts from the blank were 0.37 V off, where predicting no shift gives 0.29, though the three came out in the measured order. From the stack with no layer, which wasn't the check's zero, they were 0.20 V off. The measured values were interpolated or scaled from other doses, and the other elements and quantities are unchecked at this one. No measured shift was compared for Sn.", "limits": "There is no silicon channel, gate metal or fixed charge, and the layer was put at the interface by hand. The potentials have no explicit long-range electrostatics. PET-MAD's energies favour large dipoles more than r²SCAN's do, so it probably exaggerates differences between layers. The slab's free faces can set its gap. The melt's height is fixed by an assumed volume for each oxide, which the added thickness mostly repeats.", "note": "This is one small glass. Its step scatters from glass to glass by 0.6 to 1.2 V, depending on the layer, so only the mean of many is a prediction. A state's shares are as the DFT code divides it among the atoms, and another division would give other shares.", "zero_of_the_shifts": "The blank only adds HfO₂ to HfO₂, which should shift nothing, yet its vacuum step lies 0.41 ± 0.05 V from that of the stack with no layer, for an unknown cause. So the zero of these shifts is unsure by about that much, and those from the blank were mostly more negative than the measured ones.", "threshold_shift_of_all_cells_V": {"mean": 0.073, "standard_error": 0.07, "cells": 122, "mean_from_the_stack_with_no_layer": 0.473}, "r2SCAN": {"vacuum_step_hafnia_less_silica_eV": -1.514, "slab_gap_eV": 2.707, "highest_filled_state_shares": {"O": 0.93, "Si": 0.0, "Hf": 0.06, "Sn": 0.01}, "lowest_empty_state_shares": {"O": 0.59, "Si": 0.01, "Hf": 0.05, "Sn": 0.35}, "threshold_shift_V": 0.044, "largest_force_left_eV_per_angstrom": 0.636, "dopants": {"Sn": {"effective_coordination_number": 5.03, "oxygen_bond_angstrom": 2.043, "share_of_its_oxygens_on_Si": 0.32, "share_of_its_oxygens_on_Hf": 0.47}}, "Si_O_Si_bridges": 42, "oxygens_on_one_Si": 12, "O_O_bonds": 0}, "structure_from_the_learned_potentials": {"cell_angstrom": [10.5, 10.5, 31.0], "elements": "O O O O O Si Si O Si Si Si O Si Si O O O Si O Si Si O O Si Si Si O O O O O Si O O O O O O O O Si O O O Si O O O O O O O O Si O O O Si Si O Si Si Si O Si O Si O O O O O Hf O O O Hf O Hf O O O O O O O Hf O O O Hf Hf O O O O Hf O O O O O O Hf Hf O Hf O Hf O O Hf O O Hf Hf O O Hf O Hf O Hf O Hf O Hf O O Hf O Hf O O Hf O O O O O O O Hf Hf O O Sn O Sn O Sn Sn O Sn Sn O O O O O Sn O O O Sn Sn O O O O O O O Sn Sn O O O Sn O", "tags": "101011000000111100101101001100010011001110100001010111001011010010110110211222221212112212212221212111111112222111222112211211122212121221211211111111111111111111111111111111111111", "positions_angstrom": [[9.229, 7.964, 10.226], [6.463, 9.793, 5.359], [7.908, 6.705, 12.221], [7.145, 3.904, 5.74], [2.769, 1.838, 13.636], [9.406, 0.878, 9.153], [5.062, 9.721, 6.197], [4.737, 3.018, 6.283], [2.286, 0.317, 6.276], [1.471, 7.931, 7.546], [6.609, 5.971, 8.632], [3.157, 4.156, 8.013], [2.993, 5.673, 11.778], [7.852, 5.332, 11.202], [1.182, 8.16, 9.139], [4.574, 5.273, 11.696], [5.326, 6.929, 8.258], [5.747, 4.28, 6.475], [1.919, 2.62, 16.43], [3.699, 2.698, 7.473], [0.167, 8.738, 10.257], [5.098, 2.786, 11.106], [3.79, 0.089, 5.641], [5.421, 3.965, 12.148], [8.681, 3.822, 6.308], [6.807, 9.943, 8.626], [10.245, 10.287, 9.99], [3.451, 7.778, 16.506], [4.597, 8.189, 6.087], [6.177, 4.528, 8.025], [0.676, 4.201, 8.652], [3.922, 2.094, 10.246], [8.748, 3.639, 7.928], [8.982, 10.395, 5.42], [3.842, 0.233, 20.805], [6.841, 6.085, 10.189], [1.889, 9.407, 6.988], [8.011, 6.479, 7.911], [9.725, 2.291, 9.871], [7.772, 0.653, 9.188], [2.168, 4.27, 9.301], [4.516, 2.015, 8.692], [7.123, 1.284, 14.39], [9.978, 0.842, 7.636], [9.97, 1.032, 6.02], [5.452, 10.163, 7.736], [8.366, 7.775, 5.597], [2.533, 2.952, 10.173], [2.732, 6.909, 7.293], [8.067, 7.998, 17.2], [0.962, 0.732, 5.412], [2.969, 7.249, 12.156], [3.483, 0.802, 11.119], [1.952, 8.336, 12.817], [9.45, 2.54, 5.661], [2.49, 1.681, 7.15], [2.626, 9.775, 13.069], [7.912, 9.303, 5.938], [3.431, 0.64, 12.77], [6.399, 9.021, 9.887], [9.066, 6.73, 6.652], [7.982, 6.464, 13.932], [4.341, 6.862, 6.948], [4.889, 5.607, 6.043], [6.43, 10.492, 13.695], [9.337, 5.275, 5.97], [9.709, 3.768, 9.226], [7.432, 3.823, 15.566], [0.046, 7.358, 6.982], [2.376, 5.552, 10.248], [9.13, 4.79, 10.384], [7.828, 9.237, 7.572], [9.659, 9.329, 24.101], [5.498, 5.506, 17.291], [1.442, 0.277, 17.18], [0.272, 0.579, 23.822], [6.99, 7.578, 25.192], [5.839, 2.329, 25.631], [4.399, 2.327, 24.112], [3.031, 9.32, 25.574], [9.2, 9.356, 21.897], [0.587, 5.829, 25.637], [0.888, 5.09, 15.463], [5.839, 5.832, 25.631], [0.464, 3.35, 19.06], [1.735, 2.93, 21.367], [6.991, 4.079, 25.197], [3.03, 5.823, 25.585], [5.726, 8.99, 18.227], [0.272, 4.077, 23.825], [9.656, 2.329, 24.104], [2.546, 7.748, 21.392], [2.994, 0.577, 23.626], [5.519, 4.077, 23.815], [3.03, 2.319, 25.59], [1.421, 7.752, 14.207], [9.658, 5.829, 24.1], [6.766, 0.05, 20.362], [0.587, 2.326, 25.641], [1.807, 5.622, 21.21], [9.581, 2.447, 21.969], [5.549, 3.845, 20.367], [0.286, 2.784, 14.427], [8.453, 0.778, 21.432], [9.024, 2.877, 18.568], [9.252, 5.026, 17.319], [7.558, 9.576, 18.728], [5.52, 7.575, 23.806], [4.402, 5.825, 24.111], [2.997, 7.565, 23.626], [8.278, 2.332, 25.569], [8.822, 7.387, 21.332], [3.167, 4.044, 19.096], [4.331, 5.87, 22.03], [1.739, 7.574, 25.211], [1.737, 4.074, 25.217], [8.247, 4.079, 23.612], [5.072, 2.98, 16.386], [9.532, 4.17, 15.459], [8.247, 0.583, 23.612], [6.988, 0.579, 25.195], [9.62, 5.629, 22.092], [5.288, 1.477, 20.534], [8.278, 9.329, 25.562], [7.427, 4.066, 21.653], [4.144, 2.416, 22.004], [2.215, 0.78, 21.596], [2.994, 4.066, 23.633], [0.588, 9.326, 25.638], [4.404, 9.325, 24.103], [7.327, 7.942, 20.129], [1.739, 0.575, 25.213], [4.295, 1.844, 18.768], [0.275, 7.579, 23.817], [0.238, 4.274, 20.951], [5.839, 9.329, 25.625], [8.279, 5.833, 25.564], [9.924, 6.485, 19.864], [8.249, 7.577, 23.61], [0.744, 7.63, 17.152], [7.092, 6.056, 21.768], [5.517, 0.579, 23.81], [3.403, 4.224, 21.221], [5.61, 7.283, 21.142], [8.658, 4.099, 20.14], [2.166, 4.712, 12.766], [4.791, 7.36, 17.811], [6.909, 2.121, 21.767], [1.056, 9.418, 18.553], [8.949, 1.124, 19.492], [9.578, 6.893, 17.968], [2.229, 3.64, 14.457], [6.442, 9.31, 14.802], [2.004, 6.7, 15.736], [7.686, 8.532, 11.257], [9.385, 2.336, 16.625], [4.515, 6.692, 19.647], [7.604, 0.211, 17.0], [6.973, 2.751, 18.202], [8.783, 7.735, 14.442], [6.915, 1.992, 16.228], [4.361, 8.628, 21.855], [3.467, 5.127, 15.283], [2.29, 8.254, 19.496], [8.265, 9.254, 15.589], [0.434, 1.248, 15.737], [9.641, 8.985, 18.934], [5.098, 3.606, 13.667], [6.483, 6.269, 14.476], [7.036, 4.221, 11.99], [7.442, 9.985, 12.484], [9.893, 10.236, 15.088], [4.972, 0.345, 13.171], [5.533, 4.705, 15.279], [2.189, 2.252, 18.421], [0.75, 8.578, 11.741], [1.463, 0.738, 19.66], [8.944, 5.192, 13.891], [5.109, 3.739, 18.327], [1.576, 9.382, 21.871]]}, "structure_after_r2SCAN": {"cell_angstrom": [10.5, 10.5, 31.0], "elements": "O O O O O Si Si O Si Si Si O Si Si O O O Si O Si Si O O Si Si Si O O O O O Si O O O O O O O O Si O O O Si O O O O O O O O Si O O O Si Si O Si Si Si O Si O Si O O O O O Hf O O O Hf O Hf O O O O O O O Hf O O O Hf Hf O O O O Hf O O O O O O Hf Hf O Hf O Hf O O Hf O O Hf Hf O O Hf O Hf O Hf O Hf O Hf O O Hf O Hf O O Hf O O O O O O O Hf Hf O O Sn O Sn O Sn Sn O Sn Sn O O O O O Sn O O O Sn Sn O O O O O O O Sn Sn O O O Sn O", "tags": "101011000000111100101101001100010011001110100001010111001011010010110110211222221212112212212221212111111112222111222112211211122212121221211211111111111111111111111111111111111111", "positions_angstrom": [[9.372, 7.828, 10.26], [6.463, 9.793, 5.359], [8.014, 6.54, 12.214], [7.145, 3.904, 5.74], [3.109, 1.702, 13.6], [9.403, 0.84, 9.152], [5.062, 9.721, 6.197], [4.737, 3.018, 6.283], [2.286, 0.317, 6.276], [1.471, 7.931, 7.546], [6.609, 5.971, 8.632], [3.157, 4.156, 8.013], [3.159, 5.598, 11.755], [7.912, 5.244, 11.155], [1.248, 8.157, 9.14], [4.748, 5.224, 11.696], [5.326, 6.929, 8.258], [5.747, 4.28, 6.475], [2.344, 2.347, 16.367], [3.699, 2.698, 7.473], [0.244, 8.705, 10.274], [5.076, 2.724, 11.116], [3.79, 0.089, 5.641], [5.537, 3.873, 12.132], [8.681, 3.822, 6.308], [6.807, 9.943, 8.626], [10.211, 10.219, 9.984], [3.94, 7.506, 16.257], [4.597, 8.189, 6.087], [6.177, 4.528, 8.025], [0.676, 4.201, 8.652], [3.926, 2.025, 10.235], [8.748, 3.639, 7.928], [8.982, 10.395, 5.42], [4.521, -0.297, 20.623], [6.902, 6.083, 10.189], [1.889, 9.407, 6.988], [8.011, 6.479, 7.911], [9.75, 2.253, 9.86], [7.763, 0.661, 9.176], [2.172, 4.203, 9.304], [4.516, 2.015, 8.692], [7.417, 1.088, 14.331], [9.978, 0.842, 7.636], [9.97, 1.032, 6.02], [5.452, 10.163, 7.736], [8.366, 7.775, 5.597], [2.515, 2.848, 10.144], [2.732, 6.909, 7.293], [8.582, 7.679, 17.039], [0.962, 0.732, 5.412], [3.127, 7.186, 12.064], [3.6, 0.68, 11.078], [2.126, 8.257, 12.765], [9.45, 2.54, 5.661], [2.49, 1.681, 7.15], [2.85, 9.658, 13.087], [7.912, 9.303, 5.938], [3.694, 0.484, 12.72], [6.467, 8.965, 9.87], [9.066, 6.73, 6.652], [8.267, 6.291, 13.898], [4.341, 6.862, 6.948], [4.889, 5.607, 6.043], [6.697, 10.31, 13.634], [9.337, 5.275, 5.97], [9.728, 3.722, 9.204], [7.792, 3.598, 15.55], [0.046, 7.358, 6.982], [2.464, 5.448, 10.272], [9.201, 4.764, 10.347], [7.828, 9.237, 7.572], [10.314, 8.779, 23.994], [5.73, 5.235, 17.354], [1.829, 0.011, 17.104], [0.926, 0.029, 23.715], [7.645, 7.029, 25.085], [6.494, 1.779, 25.524], [5.054, 1.777, 24.005], [3.686, 8.77, 25.467], [9.83, 8.836, 21.793], [1.241, 5.279, 25.53], [1.231, 4.889, 15.386], [6.494, 5.282, 25.524], [0.988, 2.878, 18.992], [2.355, 2.386, 21.292], [7.646, 3.53, 25.09], [3.684, 5.274, 25.478], [6.157, 8.46, 18.199], [0.927, 3.527, 23.718], [10.311, 1.779, 23.997], [3.245, 7.183, 21.231], [3.648, 0.027, 23.52], [6.174, 3.527, 23.709], [3.685, 1.77, 25.483], [1.649, 7.599, 14.147], [10.312, 5.279, 23.993], [7.37, -0.434, 20.255], [1.242, 1.776, 25.534], [2.427, 5.103, 21.155], [10.249, 1.874, 21.872], [6.082, 3.408, 20.321], [0.654, 2.572, 14.385], [9.067, 0.259, 21.316], [9.518, 2.472, 18.521], [9.693, 4.746, 17.255], [7.968, 9.068, 18.582], [6.175, 7.025, 23.699], [5.057, 5.275, 24.004], [3.651, 7.015, 23.519], [8.933, 1.783, 25.462], [9.444, 6.879, 21.225], [3.657, 3.609, 19.071], [4.987, 5.335, 21.967], [2.394, 7.024, 25.104], [2.392, 3.524, 25.11], [8.902, 3.529, 23.506], [5.494, 2.699, 16.357], [9.877, 3.954, 15.382], [8.901, 0.033, 23.505], [7.642, 0.03, 25.088], [10.286, 5.14, 21.986], [5.902, 1.01, 20.371], [8.933, 8.78, 25.455], [7.942, 3.571, 21.608], [4.758, 1.846, 21.891], [2.914, 0.231, 21.472], [3.649, 3.517, 23.526], [1.243, 8.777, 25.532], [5.058, 8.775, 23.996], [7.903, 7.451, 20.042], [2.394, 0.025, 25.106], [4.802, 1.441, 18.665], [0.93, 7.03, 23.71], [0.828, 3.701, 20.92], [6.494, 8.779, 25.518], [8.934, 5.283, 25.457], [10.521, 6.093, 19.728], [8.904, 7.027, 23.503], [1.254, 7.333, 17.07], [7.728, 5.559, 21.691], [6.172, 0.029, 23.703], [3.989, 3.703, 21.198], [6.26, 6.809, 21.133], [9.223, 3.622, 20.144], [2.423, 4.621, 12.796], [4.793, 7.092, 17.961], [7.515, 1.607, 21.657], [1.584, 9.042, 18.432], [9.524, 0.736, 19.395], [10.083, 6.596, 17.87], [2.568, 3.46, 14.43], [6.75, 9.124, 14.733], [2.395, 6.491, 15.563], [7.767, 8.36, 11.183], [9.732, 2.051, 16.515], [4.888, 6.331, 19.789], [7.933, -0.108, 16.962], [7.436, 2.407, 18.18], [9.091, 7.599, 14.252], [7.358, 1.741, 16.189], [5.01, 8.156, 21.827], [3.799, 4.893, 15.286], [2.997, 7.838, 19.198], [8.604, 9.04, 15.476], [0.839, 1.007, 15.654], [10.17, 8.608, 18.827], [5.339, 3.501, 13.667], [6.818, 6.07, 14.554], [7.143, 4.062, 11.868], [7.693, 9.832, 12.405], [10.247, 10.028, 15.039], [5.242, 0.154, 13.072], [5.873, 4.498, 15.329], [2.705, 1.836, 18.319], [0.913, 8.593, 11.73], [2.087, 0.266, 19.57], [9.239, 5.027, 13.861], [5.565, 3.397, 18.292], [2.27, 8.82, 21.643]]}, "run_times": ["melt and quench of 2 cells with the learned potential PET-MAD, 64 runs (180 atoms): 2,368 to 6,278 s each on 4 vCPUs (AMD EPYC, Intel Xeon).", "r²SCAN relaxation, 126 runs (180 atoms): 95 to 953 s each on 16 vCPUs (AMD EPYC, Intel Xeon).", "HSE06 single point, 4 runs (180 atoms): 495 to 912 s each on 16 vCPUs (AMD EPYC, Intel Xeon)."]}